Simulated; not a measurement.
{"formula": "Rb3V2Br9", "space_group": "P6_3/mmc", "property": "lattice thermal conductivity", "of": {"temperature_K": 600}, "method": {"name": "the phonons' Boltzmann equation with three-phonon, four-phonon and isotope scattering but none by spins, and wave-like tunnelling between branches, on forces from r²SCAN+U+rVV10", "program": "The DFT code, phono3py 4.13 and FourPhonon 1.3, with our own scripts for the force constants", "known_error": "In our tests near 300 K, some in PBEsol, crystals that were too anharmonic for this method or had imaginary modes came out at 0.3 to 4 times the measured value."}, "notes": ["The crystal is taken as perfectly ordered, and any mixing of its elements on one kind of site, as in a solid solution, would usually lower the conductivity, and greatly if their masses differ widely.", "The forces are those of the ferromagnetic state that was calculated, at 0 K. Heat that the spins carry is left out, and so is their scattering of phonons. That scattering would lower the lattice's part, above all where the spins are disordered. In our test at 300 K, MnF₂, MnO and MnTe, and NiO and Fe₂O₃ with a U, came out at 0.7 to 1.4 times their measured conductivities, but Cr₂O₃ at 3.4 times.", "An element's sites are numbered in the order in which the structure lists them.", "Wavevectors q are in the reciprocal axes of the conventional cell.", "The remaining notes are on the crystal's structure and ground state.", "In our tests on five chlorides and bromides, the gap in r²SCAN with a U was up to 1.5 eV too narrow.", "r²SCAN+U+rVV10 can choose the wrong magnetic order, or give one to a crystal that really has none."], "caution": "Some of these results are doubtful; see the notes after them.", "structure": {"cell": {"a": 7.358, "c": 18.409}, "sites": [["Rb", "2b", 0, 0, 0.25], ["Rb", "4f", "1/3", "2/3", 0.0733], ["V", "4f", "1/3", "2/3", 0.6572], ["Br", "6h", 0.5072, 0.0144, 0.25], ["Br", "12k", 0.1688, 0.3376, 0.5874]], "relaxed_in": "r²SCAN+U+rVV10 (U = 1 eV on V)", "starting_structure": "a calculated one from the Materials Project"}, "values": {"conductivity_W_per_m_K": null}, "ground_state": {"method": "r²SCAN+U+rVV10", "program": "dft", "energy_above_hull_meV_per_atom": 0, "magnetic_order": "ferromagnetic", "kind_of_order_is_decided_in_this_method": false}, "notes_on_the_results": {"notes": ["Those differ slightly, which adds to the error of any difference between the runs, and can by itself fail a check.", "The conductivity isn't settled, since in displacements as large as thermal motion's at 600 K the cubic forces are 35.2% of the harmonic ones, and we trust force constants of the lattice at rest only up to 30%. The fitted force constants give no imaginary phonon.", "Its phonons' widths are on average 25.9% of their frequencies, counting none as over 100%, where we trust this perturbation theory only up to 8%. Without four-phonon scattering, whose calculated rates are unsure once they are so high, the mean width would be 13.4%. The solution itself came to 0.23 W/(m K), as a mean over directions. That and the figures below may be far off, and count as no values. In our tests, crystals that were too anharmonic mostly came out at 0.4 to 0.9 times their measured conductivities, but CuI at 4 times. The force constants were fitted to the forces in 46 randomly displaced supercells, with Born charges found by perturbation theory with PBEsol+U, on the crystal as relaxed in that, with a U of 2.4 eV on V.", "By direction, the solution came to 0.21 W/(m K) in the plane of a and b, and 0.27 along c.", "The heat capacity is 1.33 MJ/(m³ K). In displacements as large as classical thermal motion's, the cubic forces are 35% of the harmonic ones. The strongest bonds set that figure, which says little of a loosely held atom. Over all the modes, most of which carry little heat, the phonons' widths are on average 25.9% of their frequencies, and would be 13.4% without four-phonon scattering. Four-phonon collisions make 33% of the scattering of those that carry the heat.", "Half of the heat is carried by phonons below 22 cm⁻¹, and nine tenths below 130, in a spectrum that reaches 295 and whose widest gap runs from 176 to 236. Half is carried by free paths of over 1.4 nm, in modes that hold 1.3% of the heat capacity. Half is carried by phonons that are faster than 1.4 km/s, and half by those that live longer than 0.97 ps. These medians follow whichever modes still carry the heat, so more scattering can raise them.", "By frequency, in steps of 50 cm⁻¹ from zero, the shares of the heat are 82, 6, 4, 1, 1 and 5%. By branch, counted from the lowest at each wavevector, the first 6 carry 13, 17, 17, 7, 9 and 2%, and the other 78 together 35%.", "These are the 8 modes with the largest shares of the heat on this mesh of 243 wavevectors, each with its number of equivalent wavevectors, its frequency, speed and lifetime, and their joint share: branch 3 at q = (1/9, 0, 0), ×6, 16 cm⁻¹, 2.7 km/s, 3.6 ps, 7.3%; branch 3 at q = (1/9, 0, 1/3), ×12, 15 cm⁻¹, 1.7 km/s, 4.3 ps, 6.3%; branch 2 at q = (1/9, 0, 0), ×6, 8 cm⁻¹, 1.4 km/s, 7.7 ps, 4.2%; branch 5 at q = (1/9, 0, 1/3), ×12, 19 cm⁻¹, 2.1 km/s, 1.6 ps, 3.8%; branch 5 at q = (0, 0, 1/3), ×2, 17 cm⁻¹, 2.7 km/s, 3.6 ps, 3.1%; branch 1 at q = (1/9, 0, 1/3), ×12, 10 cm⁻¹, 1.3 km/s, 3.3 ps, 2.9%; branch 2 at q = (2/9, 0, 1/3), ×12, 17 cm⁻¹, 1.9 km/s, 1.8 ps, 2.6%; branch 1 at q = (2/9, 1/9, 1/3), ×24, 18 cm⁻¹, 1.4 km/s, 1.5 ps, 2.3%. The modes nearest Γ also stand for the longer waves that the mesh misses, so their shares, and those of the lowest frequencies, depend on the mesh. The four-phonon rates are sampled at random, so the lifetime and share of a mode that is scattered mostly that way can be far off.", "It would be 19% higher without four-phonon scattering, the same with one isotope of each element, and the same by relaxation times, which treat every collision as resisting the flow. Tunnelling between modes gives 68% of it, or 0.16 W/(m K), which is left out of the shares of the heat above. Our own correction for the longest sound waves, which phono3py's mesh samples poorly, gives 4% of the conductivity. In grains of 100 nm, whose walls scatter every phonon, it is 0.23 W/(m K), or 100% as much. That includes 0.16 W/(m K) of tunnelling, which was calculated again with the walls' scattering added to the modes' widths. Of the heat in those grains, tunnelling aside, half is carried below 23 cm⁻¹ and nine tenths below 135, and the lowest three branches carry 46%. With tunnelling, the conductivity within such a grain is 0.20 W/(m K) along a, 0.20 along b and 0.27 along c. Tunnelling isn't calculated again for the mean values without four-phonon scattering and with one isotope of each element, but is held at 0.16 W/(m K).", "By the fitted force constants, the lowest optical mode at Γ is 16 cm⁻¹, moving the atoms mostly perpendicular to c, with 68% of its kinetic energy on Br (62% on Br2) and 28% on Rb (28% on Rb2); and the lowest mode of the waves that double the cell, at A, is 9 cm⁻¹, moving the atoms mostly perpendicular to c, with 67% of its kinetic energy on Br (48% on Br2 and 19% on Br1) and 25% on Rb (18% on Rb2). Under 40 cm⁻¹ the fit can be off by tens of cm⁻¹, and can hide a weak instability. A mode can be low because its atoms are heavy, so these shares needn't show which atom is held most loosely.", "At 600 K its phonons are strongly damped. Heat then also shifts their frequencies, which is left out, and can change the value by a third or more.", "In its harmonic spectrum, by frozen waves, a mode at Γ or on the zone's boundary is too soft, beside the calculation's noise, to be sure of its frequency or that it's real.", "The remaining notes are on the crystal's structure and ground state.", "The magnetic order is undecided, since the lowest states are too close to rank with confidence.", "The gap depends on the order: in r²SCAN+U+rVV10 and on the same k-points, another state, with opposed spins and no net moment, has a gap that is 0.22 eV wider."]}, "run_times": {"this_property": ["Drawing of randomly displaced supercells: 2 s on 4 vCPUs (Intel Xeon).", "r²SCAN+U+rVV10 single point, 45 runs (spin-polarised): from 80 s (84 atoms, 3 k-points) to 21 min (140 atoms, 3 k-points) on 16 vCPUs (AMD EPYC), summing to 6.2 h.", "r²SCAN+U+rVV10 single point, 5 runs (spin-polarised): from 26 min (84 atoms, 3 k-points) to 2.6 h (140 atoms, 3 k-points) on 32 vCPUs, summing to 6.7 h.", "r²SCAN+U+rVV10 single point, with its SCF unconverged, 4 runs (spin-polarised): from 48 min (140 atoms, 2 k-points) to 1.8 h (140 atoms, 3 k-points) on 16 vCPUs (AMD EPYC), summing to 5.0 h.", "PBEsol+U single point, 2 runs (28 atoms, 18 k-points, spin-polarised): 31 to 34 s each on 4 vCPUs (AMD EPYC).", "PBEsol+U single point, 2 runs (28 atoms, spin-polarised): 18 s (50 k-points) and 19 s (72 k-points) on 16 vCPUs (AMD EPYC).", "PBEsol+U search for the lowest filling of the orbitals (28 atoms, 4 k-points, spin-polarised, light settings): 71 s on 4 vCPUs (AMD EPYC).", "PBEsol+U relaxation (28 atoms, 32 k-points, spin-polarised, 6 steps): 25 s on 16 vCPUs (AMD EPYC).", "PBEsol+U single point with band energies, 2 runs (28 atoms, 50 k-points, spin-polarised): 31 s (bands at 18 k-points) and 34 s (bands at 39 k-points) on 16 vCPUs (AMD EPYC).", "PBEsol+U DFPT permittivity and Born charges with their ground state (28 atoms, 50 k-points, 72-point k-mesh for the field's response in a reduced basis, spin-polarised): 9.2 min on 16 vCPUs (AMD EPYC).", "phono3py and FourPhonon, phonon Boltzmann transport with three-phonon scattering and randomly sampled four-phonon processes, after a fit of force constants to given forces (28 atoms, 243 three-phonon q-points): 3.3 min on 16 vCPUs (AMD EPYC).", "Together these used 399 vCPU-hours."]}}